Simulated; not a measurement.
{"formula": "Sc2ZrIn3", "space_group": "P4/mmm", "property": "optical response and colour of a metal", "method": {"name": "r²SCAN", "program": "dft", "known_error": "In our tests on 21 metals, its reflectance near 633 nm missed the measured one by 4 percentage points in the median, but by 19 to 28 in copper, TiN and AuAl₂, and in an earlier test by 38 in VN."}, "notes": ["The spectrum is that of independent particles, without local fields or spin–orbit coupling. The free electrons' damping isn't calculated, but taken as 0.1 eV. The transitions between bands are smeared by 0.1 eV, and their lifetimes, which would smooth peaks and dips, are left out.", "A reflectance is a flat surface's at normal incidence, and the colour is that of its mirror reflection in daylight. They and ε are means over polarisations. The film is free-standing and has that mean ε, and the sunlight is AM1.5G. The sphere is far smaller than the wavelength, and a value for a range is a mean over photon energy.", "These are the figures of the magnetic order that is given, and can change much with that order. The plasma energy and colour can be far off if the moments are false.", "The lowest plasmon is taken as the first energy at which ε₁ rises through zero with an ε₂ under 2, or under 5 if that zero is sharp. The strongest peak of energy loss can lie far higher. Over 8 eV ε₁ often grazes zero, so the plasmon can be many eV wide, and another zero could have counted. Its energy hasn't been tested against measurement.", "The remaining notes are on the crystal's structure and ground state.", "r²SCAN can give a metal moments that are too large, or that the real one lacks, and can choose the wrong order."], "caution": "The crystal's structure or ground state is in some doubt; see the notes after the results.", "structure": {"cell": {"a": 3.164, "c": 13.251}, "sites": [["Sc", "2g", 0, 0, 0.332], ["Zr", "1a", 0, 0, 0], ["In", "1d", 0.5, 0.5, 0.5], ["In", "2h", 0.5, 0.5, 0.1669]], "relaxed_in": "r²SCAN", "starting_structure": "a calculated one from the Alexandria database"}, "values": {"unscreened_plasma_energy_of_free_electrons_eV": 3.84, "least_unscreened_plasma_energy_over_polarisations_eV": 2.98, "polarisation_of_plasmon_and_onset": "across c", "lowest_plasmon_eV": 13.55, "interband_onset_eV": null, "reflectance_percent": {"450 nm": 49, "550 nm": 47, "633 nm": 47, "650 nm": 47}, "permittivity_at_633_nm": {"ε1": 5.1, "ε2": 17}, "interband_ε2": {"0.5 eV": 44, "0.75 eV": 33, "1 eV": 21, "1.25 eV": 17, "1.5 eV": 14, "2 eV": 17, "3 eV": 15, "5 eV": 11}, "colour_CIELAB": {"L*": 74, "a*": 1, "b*": -1, "C*": 2}, "sunlight_absorbed_by_an_opaque_piece_percent": 48, "daylight_through_a_10_nm_film_percent": 26, "width_of_hyperbolic_range_eV": 0.0, "absorption_of_a_small_sphere_in_water_um2_per_um3": {"400 to 700 nm": 14, "700 to 1350 nm": 7.2}, "mean_interband_ε2_from_800_to_2500_nm": 24}, "ground_state": {"method": "r²SCAN", "program": "dft", "energy_above_hull_meV_per_atom": 1, "magnetic_order": "antiferromagnetic", "kind_of_order_is_decided_in_this_method": false}, "notes_on_the_results": {"notes": ["The free electrons' plasma energy is 3.84 eV (4.2 across c and 3.0 along c). The plasmon is given for light polarised across c, where the crystal conducts best. That polarisation's ε₁ first rises through zero at 1.43 eV, but with an ε₂ of 16 that is too damped to count as a plasmon. The lowest zero that is sharp, or has little loss, is the plasmon at 13.55 eV.", "Up to 8 eV, the mean ε₂ of the transitions between bands has a local peak of 13 at 4.4 eV. For light polarised across c, the ε₂ of the transitions between bands is already over 1 at 0.3 eV, the lowest energy that is looked at, so no onset is given. A clear window, in which it stays under 1 just above the plasmon, is looked for only where the plasmon lies under 5 eV.", "The absorption of a small sphere of it in water has no strong, clear peak between 0.5 and 5 eV, but rises to 44 μm² per μm³ by 5 eV. The sphere's plasmon needs ε₁ near −3.5 and a small ε₂.", "From 4.35 eV to 5.46 eV, ε₁ is negative for one polarisation and positive for another, and that is the widest of several such stretches. But to count as hyperbolic it has to be larger in size than ε₂ in both, and no such range is 0.05 eV wide. Within that stretch it comes nearest at 4.74 eV, where ε is −3.4 + 14i across c and 2.3 + 10i along c.", "The remaining notes are on the crystal's structure and ground state.", "The magnetic order is undecided, since the lowest states are too close to rank with confidence."]}, "run_times": {"this_property": ["r²SCAN single point with independent-particle optics (6 atoms, 676 k-points, 338-point k-mesh for the optics, 91 bands, k·p interpolation between the k-points, spin-polarised): 2.9 min on 4 vCPUs (AMD EPYC)."]}}